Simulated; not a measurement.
{"formula": "BaYSi4N7", "space_group": "P6_3mc", "property": "elastic stiffness", "method": {"name": "r²SCAN, from the stresses under strains of about 1% with the atoms relaxed, at 0 K", "program": "dft", "known_error": "In our tests of r²SCAN on semiconductors and insulators without moments, the bulk modulus was typically 6% from the measured one (167 crystals), and the shear modulus 4%, mostly too high (57)."}, "notes": ["The constants are the independent ones, in Voigt's notation, with x along a and y in the plane of a and b.", "The first three moduli are a polycrystal's, as Hill's means of Reuss's and Voigt's bounds, and they give the sound speeds and the Debye temperature. The hydrostatic bulk modulus is a single crystal's, in the limit of zero pressure. The minimum conductivity is Cahill's estimate of what vibrations alone would carry in the same solid fully disordered, at high temperature, and isn't the crystal's.", "An elastically stable crystal can still have unstable vibrations.", "The remaining notes are on the crystal's structure and ground state.", "The gap in r²SCAN is typically 20 to 30% too narrow, by our tests."], "values": {"bulk_modulus_GPa": 182, "shear_modulus_GPa": 117, "young_modulus_GPa": 288, "poisson_ratio": 0.24, "elastically_stable": true, "elastic_constants_GPa": {"C11": 334, "C12": 109, "C13": 97.8, "C33": 364, "C44": 114}, "density_g_per_cm3": 4.62, "hydrostatic_bulk_modulus_GPa": 182, "bulk_modulus_bounds_GPa": [182, 182], "shear_modulus_bounds_GPa": [116, 117], "universal_anisotropy_index": 0.02, "bulk_over_shear_modulus": 1.56, "young_moduli_along_x_y_z_GPa": [286, 286, 321], "linear_compressibilities_along_x_y_z_per_TPa": [1.87, 1.87, 1.74], "longitudinal_sound_speed_km_per_s": 8.55, "transverse_sound_speed_km_per_s": 5.02, "mean_sound_speed_km_per_s": 5.57, "debye_temperature_K": 723, "minimum_lattice_thermal_conductivity_W_per_m_K": 2.0}, "measured": ["Measured: density 4.634 g/cm³ (powder, from X-ray cell)."], "structure": {"cell": {"a": 6.058, "c": 9.87}, "sites": [["Ba", "2b", "1/3", "2/3", 0], ["Y", "2b", "1/3", "2/3", 0.3733], ["Si", "2a", 0, 0, 0.4516], ["Si", "6c", 0.1742, 0.8258, 0.6832], ["N", "2a", 0, 0, 0.2605], ["N", "6c", 0.1524, 0.8476, 0.5113], ["N", "6c", 0.4874, 0.5126, 0.7355]], "relaxed_in": "r²SCAN", "starting_structure": "a calculated one from the Materials Project"}, "ground_state": {"method": "r²SCAN", "program": "dft", "energy_above_hull_meV_per_atom": 0, "magnetic_order": "none"}, "run_times": {"this_property": ["r²SCAN relaxation in a fixed cell for the elastic constants, 4 runs (26 atoms, 75 k-points, 5 steps): 19 to 33 s each on 16 vCPUs, summing to 1.7 min."]}}